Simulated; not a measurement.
{"series": "F adatoms on metals' bcc (211) faces", "what_changes": "the substrate's metal", "about": "These values are gathered from the members' own records, and the series may have further members that aren't given here. A pair of members is compared in the methods that have both. The methods disagree on it if two put it in opposite orders, each by more than any stated margin, and it's otherwise too close to tell if one is within that margin. Signs are counted likewise. A percentage is null where the mean size is within the margin. Agreement between methods doesn't show that they're right.", "quantities": [{"quantity": "barrier for hopping, in the easiest direction, in eV", "methods_and_checks": ["Plane-wave PAW in the DFT code. Sites and paths were searched on a learned potential that was corrected to each member's first method, and were converged in every semilocal one, while any hybrid's values are single points. A barrier for hopping is the highest saddle on the lowest route that was found from the adatom's lowest site to a copy of it, less that site's energy. On flat faces, mostly of metals, r²SCAN+rVV10's barriers have a median error of 26% against 87 measurements, which misses our mark of 20%."], "members": [{"member": "Mo(211)", "note": "Its own record lists a doubt.", "r²SCAN+rVV10": 0.463, "PBEsol": 0.392, "RPBE": 0.284}, {"member": "W(211)", "note": "Its own record lists a doubt.", "PBEsol": 0.31, "r²SCAN+rVV10": 0.356, "RPBE": 0.212}], "agreement": {"margin": 0.02, "all methods": {"on_each_member's_sign": {"agree": 2, "disagree": 0}, "on_each_pair's_order": {"agree": 1, "disagree": 0}}, "PBEsol against r²SCAN+rVV10": {"on_each_member's_sign": {"agree": 2, "disagree": 0}, "on_each_pair's_order": {"agree": 1, "disagree": 0}, "mean_difference": -0.0585, "mean_absolute_difference_as_percent_of_the_mean_size": 14.3, "mean_absolute_difference_in_changes_between_members_as_percent_of_their_mean_size": 23.4}, "RPBE against r²SCAN+rVV10": {"on_each_member's_sign": {"agree": 2, "disagree": 0}, "on_each_pair's_order": {"agree": 1, "disagree": 0}, "mean_difference": -0.162, "mean_absolute_difference_as_percent_of_the_mean_size": 39.4, "mean_absolute_difference_in_changes_between_members_as_percent_of_their_mean_size": 32.7}}}, {"quantity": "barrier for hopping, in any other direction, in eV", "methods_and_checks": ["Plane-wave PAW in the DFT code. Sites and paths were searched on a learned potential that was corrected to each member's first method, and were converged in every semilocal one, while any hybrid's values are single points. A barrier for hopping is the highest saddle on the lowest route that was found from the adatom's lowest site to a copy of it, less that site's energy. On flat faces, mostly of metals, r²SCAN+rVV10's barriers have a median error of 26% against 87 measurements, which misses our mark of 20%."], "members": [{"member": "Mo(211)", "note": "Its own record lists a doubt.", "r²SCAN+rVV10": 1.146, "PBEsol": 1.102, "RPBE": 1.118}, {"member": "W(211)", "note": "Its own record lists a doubt.", "PBEsol": 1.457, "r²SCAN+rVV10": 1.576, "RPBE": 1.483}], "agreement": {"margin": 0.02, "all methods": {"on_each_member's_sign": {"agree": 2, "disagree": 0}, "on_each_pair's_order": {"agree": 1, "disagree": 0}}, "PBEsol against r²SCAN+rVV10": {"on_each_member's_sign": {"agree": 2, "disagree": 0}, "on_each_pair's_order": {"agree": 1, "disagree": 0}, "mean_difference": -0.0815, "mean_absolute_difference_as_percent_of_the_mean_size": 6.0, "mean_absolute_difference_in_changes_between_members_as_percent_of_their_mean_size": 17.4}, "RPBE against r²SCAN+rVV10": {"on_each_member's_sign": {"agree": 2, "disagree": 0}, "on_each_pair's_order": {"agree": 1, "disagree": 0}, "mean_difference": -0.0605, "mean_absolute_difference_as_percent_of_the_mean_size": 4.4, "mean_absolute_difference_in_changes_between_members_as_percent_of_their_mean_size": 15.1}}}, {"quantity": "adsorption energy, in eV", "methods_and_checks": ["Plane-wave PAW in the DFT code. Sites and paths were searched on a learned potential that was corrected to each member's first method, and were converged in every semilocal one, while any hybrid's values are single points. An adsorption energy is from the clean slab and the free atom, and is negative where the atom binds. Against 26 measured adsorption energies of metal atoms, nearly all on metals, r²SCAN+rVV10's median error is 26% (0.53 eV; always guessing the measured median gives 15%), and it binds too strongly in 21. That misses our mark of 10%."], "members": [{"member": "Mo(211)", "note": "Its own record lists a doubt.", "r²SCAN+rVV10": -5.812, "PBEsol": -5.993, "RPBE": -5.358}, {"member": "W(211)", "note": "Its own record lists a doubt.", "PBEsol": -6.12, "r²SCAN+rVV10": -5.956, "RPBE": -5.465}], "agreement": {"margin": 0.02, "all methods": {"on_each_member's_sign": {"agree": 2, "disagree": 0}, "on_each_pair's_order": {"agree": 1, "disagree": 0}}, "PBEsol against r²SCAN+rVV10": {"on_each_member's_sign": {"agree": 2, "disagree": 0}, "on_each_pair's_order": {"agree": 1, "disagree": 0}, "mean_difference": -0.172, "mean_absolute_difference_as_percent_of_the_mean_size": 2.9, "mean_absolute_difference_in_changes_between_members_as_percent_of_their_mean_size": 11.8}, "RPBE against r²SCAN+rVV10": {"on_each_member's_sign": {"agree": 2, "disagree": 0}, "on_each_pair's_order": {"agree": 1, "disagree": 0}, "mean_difference": 0.473, "mean_absolute_difference_as_percent_of_the_mean_size": 8.0, "mean_absolute_difference_in_changes_between_members_as_percent_of_their_mean_size": 25.7}}}]}